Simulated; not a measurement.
{"formula": "Sb8Se9S3", "space_group": "P-1", "property": "point defect", "of": {"defect": "Se vacancy", "site": ["Se", "2i", 0.0241, 0.306, 0.7915]}, "method": {"name": "r²SCAN+rVV10 supercell at one k-point, searched from several starting structures in PBEsol, corrected for its size, and set against HSE06's band edges", "program": "VASP 6.6.1, with our DFT code for the band edges and the permittivity, and pydefect 0.10.1 for the correction", "known_error": "Seven anion vacancies' levels were 0.6 eV from measured ones on average; formation energies were 0.5 eV off for Schottky and Frenkel pairs, nearly all in halides, and a like calculation of neutral oxygen vacancies was 0.8 eV off."}, "notes": ["The remaining notes are on the crystal's structure and ground state.", "Without spin–orbit coupling, a narrow gap in r²SCAN+rVV10 of a compound of Sb, Te, Hg or Tl can be too wide as well as too narrow."], "caution": "Some of these results are doubtful; see the notes after them.", "structure": {"cell": {"a": 7.898, "b": 11.54, "c": 12.559, "alpha": 90.37, "beta": 108.2, "gamma": 90.02}, "sites": [["Sb", "2i", 0.0493, 0.0288, 0.3581], ["Sb", "2i", 0.1053, 0.171, 0.9699], ["Sb", "2i", 0.1381, 0.6721, 0.5292], ["Sb", "2i", 0.1985, 0.5413, 0.1464], ["Sb", "2i", 0.3139, 0.4683, 0.8601], ["Sb", "2i", 0.3562, 0.3255, 0.4668], ["Sb", "2i", 0.3852, 0.8298, 0.0282], ["Sb", "2i", 0.4452, 0.9642, 0.6465], ["Se", "2i", 0.0241, 0.306, 0.7915], ["Se", "2i", 0.0596, 0.4459, 0.3689], ["Se", "2i", 0.098, 0.6306, 0.9469], ["Se", "2i", 0.2277, 0.8086, 0.7103], ["Se", "2i", 0.2669, 0.1867, 0.2876], ["Se", "2i", 0.3109, 0.0521, 0.8715], ["Se", "2i", 0.3503, 0.8682, 0.4486], ["Se", "2i", 0.4382, 0.5566, 0.6272], ["Se", "2i", 0.4806, 0.6962, 0.2111], ["S", "2i", 0.1478, 0.1194, 0.5452], ["S", "2i", 0.1834, 0.9383, 0.1169], ["S", "2i", 0.3996, 0.382, 0.0477]], "relaxed_in": "r²SCAN+rVV10", "starting_structure": "an ordered model of a disordered alloy, made by putting other elements into a structure from the Materials Project or the Crystallography Open Database and relaxing it with the learned potential PET-OMat"}, "values": {"host_band_gap_eV": 1.49, "stable_charges": [2, 0], "further_charges_may_be_stable": true, "transition_levels": [{"charges": "+2/0", "above_valence_band_eV": 0.81, "below_conduction_band_eV": 0.67}], "formation_energy_with_fermi_level_at_valence_band_top_eV": {"+2": -0.61, "0": 1.01}, "formation_energy_with_fermi_level_in_mid_gap_eV": 0.87, "growth_for_these_energies": {"favours_the_defect": "most", "chemical_potentials_from_elements_at_0_K_eV": {"Se": -0.48}, "in_equilibrium_with": ["elemental Sb", "solid Sb₂S₃ from the Materials Project"]}, "opposite_growth": {"chemical_potentials_from_elements_at_0_K_eV": {"Se": -0.01}, "in_equilibrium_with": ["solid Sb₂S₃ from the Materials Project", "solid SbSe₂ (structure by analogy)"], "adds_to_formation_energy_eV": 0.47}}, "ground_state": {"method": "r²SCAN+rVV10", "program": "our DFT code", "energy_above_hull_meV_per_atom": 3, "magnetic_order": "none"}, "notes_on_the_results": {"notes": ["Charges from +2 to 0 were calculated, in a supercell of 80 atoms whose images lie 12.6 Å apart. There, at one mean-value k-point, away from Γ, VASP relaxed nine defect structures with PBEsol, and then, with r²SCAN+rVV10, the best at each charge that the defect held. A relaxation stops, often at its first step in the second functional, once it is predicted to gain under 4 meV more in the first or 8 meV in the second, and that gain is counted. One that runs out of steps may have up to 50 meV left. The size correction (after Kumagai and Oba) uses a static permittivity taken as 12 to 95 by axis. In our DFT code's perturbation theory with r²SCAN a polar vibration is too near zero in frequency to fix the permittivity, and that vibration is taken as real and very soft. Of three sites it is on the one that is lowest at a charge of +2, by 0.22 and 0.44 eV in PBEsol. Its other charges were started only there, and on another site its levels may differ. Of the nine sites that Se has, only three were calculated.", "Aligned by the mean electrostatic potential, HSE06's valence-band top lies 0.20 eV below r²SCAN+rVV10's, and its conduction-band bottom 0.16 eV above r²SCAN+rVV10's, whose gap is 1.13 eV with the supercell's settings. These values leave out spin–orbit coupling, which narrows the ground state's gap by 0.05 eV. Unless it is said below, a deep level stays put while those edges move, so its depth changes by that edge's shift.", "The level (+2/0) takes more than one electron at once (negative U), and there the charge +1 lies 0.60 eV higher with its electron self-trapped (and its self-interaction taken out).", "At a charge of +2, its 3 nearest Sb (at first 2.65 to 2.87 Å away) move by 0.2 to 0.6 Å outwards. At a charge of 0, its 3 nearest Sb (at first 2.65 to 2.87 Å away) move by up to 0.2 Å outwards and 0.5 Å inwards.", "These energies put the crystal 3 meV per atom above its competing phases of other formulas, which is within the functional's error, so it is taken as level with them, which narrows the chemical potentials' range or fixes them.", "No run was made at a negative charge, since the search stops where PBEsol shows no level of the defect's own for more electrons, so such a state isn't ruled out.", "These further numbers aren't settled. The distortion that traps the electron costs 0.80 eV, so that its light would peak at 0.61 eV.", "With the Fermi level at the valence-band top, the formation energy is 0.80 eV at a charge of +1. By these runs that charge is never stable.", "With the Fermi level less than 0.31 eV above the valence-band top its energy is below zero, so it would form until it had pushed the Fermi level back."]}, "run_times": {"this_property": ["Our DFT code, r²SCAN single point, 2 runs (40 atoms): 44 s (12 k-points) and 79 s (40 k-points) on 4 vCPUs.", "Our DFT code, r²SCAN single point with band energies, 4 runs (40 atoms): from 21 s (20 k-points, bands at 4 k-points) to 71 s (12 k-points, bands at 29 k-points) on 16 vCPUs, summing to 3.0 min.", "Our DFT code, r²SCAN single point with band energies (40 atoms, 12 k-points, bands at 15 k-points): 45 s on 4 vCPUs (AMD EPYC 9R45).", "Our DFT code, HSE06 single point with band energies (40 atoms, 6 k-points, bands at 4 k-points): 9.2 min on 32 vCPUs (AMD EPYC).", "Our DFT code, r²SCAN DFPT Γ-point phonons, permittivity and Born charges with their ground state (40 atoms, 24 k-points, further k-points of its own for the field's response): 30 min on 16 vCPUs (AMD EPYC).", "Our DFT code, r²SCAN DFPT Γ-point phonons with their ground state (40 atoms, 84 k-points): 38 min on 16 vCPUs (AMD EPYC).", "pydefect, finite-size charge corrections, 11 runs: 2 to 6 s each on 4 vCPUs, summing to 35 s.", "Its runs, timed or not, include those on the perfect crystal, and any on an element, but not those behind its hull of competing phases."]}}